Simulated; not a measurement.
{"step": "CH3N(C)CH2C* + O* → CH3N(C)CHC* + OH*", "face": "Ni(111)", "about": "Part of a network of reactions for the thermal atomic layer deposition of Ni on itself. The slab was cut from the crystal at rev-vdW-DF2's lattice (a = 3.497 Å), and is 6.1 Å thick, with its lowest 50% of atoms held. It's a magnet in rev-vdW-DF2, with up to 0.7 μB on an atom, and the learned potentials that proposed its structures take no spin. In rev-vdW-DF2's tests of this slab with Cl, CO and an adatom, a finer k-mesh than the energies' moved an energy of adsorption by up to 0.01 eV (0.8%), a wider cell (where the site was the same) by 0.007 eV (0.4%), and more held layers by 0.01 eV (0.6%), where the percentages are of those energies' mean size. r²SCAN+rVV10 makes the clean slab a stronger magnet than rev-vdW-DF2 does (0.81 μB an atom against 0.65), and can stand apart on it: counted from CH₄ and H₂, it puts a C atom 0.48 eV higher, against at most 0.13 on the pure metals without spin.", "method": "Plane-wave PAW DFT in our DFT code. rev-vdW-DF2 made the structures and vibrations, from starts that learned potentials proposed, and r²SCAN+rVV10, optB88-vdW and RPBE are single points on those structures. optB88-vdW is close kin to rev-vdW-DF2, so their agreement shows little, and RPBE has no dispersion, so it binds large fragments too weakly. A star marks what is adsorbed. Each fragment is alone in its cell on a clean face, where a film that grows is crowded and rough. Energies are electronic, with no zero-point energy unless they say so. The slab is Ni64, with its lowest 32 atoms held, in a cell of 0.85 nm² by 22.5 Å, with a dipole correction. Its k-mesh is 2×2 shifted for structures and 3×3 shifted for energies, which are extrapolated from a Gaussian smearing of 0.2 eV. Each energy had a search for lower electronic states. rev-vdW-DF2's also tested for a magnet, and the other methods have spin only where it found one. Wavenumbers are with the slab held still, so by the reduced mass the stretch of a bond to one of its atoms is too low, by up to about half where that atom is much the lighter. Reactants and products are each at their lowest found, and apart, from runs that aren't among those timed here. Atoms count as bonded within 1.22 times the sum of their covalent radii plus 0.1 Å, and hollows of different stacking aren't told apart.", "search": "The learned potential PET-MAD began 18 scans and 40 guesses with the bonds half made, and refined the lowest, which it also tried at 24 other places. Another learned potential climbed from 32 copies of the lowest tops. DFT tried 3 of the lowest paths, and a lower one may exist. Moves between sites and conformers are taken to be faster than the step. One calculator jumped between all these structures, which is the likely cause of any warning on its trajectory's energy.", "known_errors": ["Against 15 barriers of small molecules on Ru, Rh, Ir and NiAl, derived from measurements (three are those of functionals that match molecular beams, one of them RPBE), the mean absolute error was 0.41 eV (46% of the mean size) in rev-vdW-DF2, 0.50 (55%) in r²SCAN+rVV10, 0.35 (39%) in optB88-vdW and 0.16 (18%) in RPBE. On average rev-vdW-DF2 put the 7 from the gas 0.56 eV (77%) too low, the 5 splittings on the surface 0.29 eV (31%) too low and the 3 recombinations 0.28 eV (22%) too high. In rev-vdW-DF2, 29 differences between them of over 0.2 eV (0.87 on average) were 58% off, and 86% had the right sign. So rev-vdW-DF2 missed our pass mark (0.2 eV and 25%, with differences under 50% off and 85% right in sign). RPBE met it. Trends between faces are barely tested. No measured case had a halogen, a precursor or a large ligand, or was on Mo or a silicide.", "A random 162 steps were searched again on PET-MAD alone, about three times as hard and from another seed. In rev-vdW-DF2 its top was over 0.1 eV lower (about 14% of a typical barrier) in 24, and that much higher in 11. Only 10 of the lower ones were converged saddles that lead to the products, and those were at most 0.5 eV lower.", "As a test of the program alone, VASP made r²SCAN+rVV10 single points on the same structures for 1099 steps of smaller fragments without spin. Its barriers differed from our DFT code's by a mean 0.004 eV (0.6% of their mean size), and by at most 0.03."], "outcome": "The top is a saddle that was converged on DFT's forces, with a negative curvature along its mode. DFT relaxations from its two sides gave the structures before and after it. Those could stop at 0.05 eV/Å, so either may be a shelf and no true minimum.", "top_above_the_reactants_eV": {"rev-vdW-DF2": 1.08, "r²SCAN+rVV10": 0.94, "optB88-vdW": 1.12, "RPBE": 1.22, "range": "0.28 eV, 26% of their mean size (0.18 eV without RPBE)"}, "reaction_energy_eV": {"rev-vdW-DF2": 0.2, "r²SCAN+rVV10": -0.03, "optB88-vdW": 0.2, "RPBE": 0.25, "range": "0.28 eV, 165% of their mean size (0.23 eV without RPBE)", "signs": "too near zero to tell"}, "rates": {"about": "By transition-state theory, at kT/h over the highest in free energy of the top and the two sides, with no tunnelling, diffusion or count of equivalent paths. Where two fragments meet, a constant is per site, and is to be multiplied by both coverages. The adsorbate's atoms vibrate harmonically on a rigid slab, with imaginary modes and those under 50 cm⁻¹ raised to that, which understates the entropy of what is loosely bound.", "°C": [200, 300, 400], "forward": {"rev-vdW-DF2_zero_point_change_to_the_top_eV": -0.15, "rev-vdW-DF2_prefactor_over_the_top_at_300_°C_per_s": "4.0e+12", "log10_rate_constant_per_s": {"rev-vdW-DF2": [2.7, 4.5, 5.7], "r²SCAN+rVV10": [4.2, 5.7, 6.8], "optB88-vdW": [2.2, 4.1, 5.4], "RPBE": [1.2, 3.2, 4.7], "range": [3.0, 2.5, 2.1], "range_without_RPBE": [2.0, 1.6, 1.4]}}, "backward": {"rev-vdW-DF2_zero_point_change_to_the_top_eV": -0.12, "rev-vdW-DF2_prefactor_over_the_top_at_300_°C_per_s": "1.6e+12", "log10_rate_constant_per_s": {"rev-vdW-DF2": [4.1, 5.5, 6.5], "r²SCAN+rVV10": [3.2, 4.8, 5.9], "optB88-vdW": [3.6, 5.1, 6.1], "RPBE": [3.1, 4.7, 5.8], "range": [1.0, 0.8, 0.7], "range_without_RPBE": [0.9, 0.7, 0.6]}}}, "in_rev-vdW-DF2": {"apart": {"CH3N(C)CH2C*": "C to 3 Ni (×2)", "O*": "O to 3 Ni", "CH3N(C)CHC*": "C to 3 Ni (×2)", "OH*": "O to 3 Ni"}, "along_the_path": {"before": {"eV_against_the_top_on_the_structures_mesh": -0.94, "parting_C2–H4_Å": 1.11, "forming_H4–O11_Å": 2.71, "bonded": "C to 3 Ni (×2); O to 3 Ni"}, "top": {"eV_against_the_top_on_the_structures_mesh": 0.0, "parting_C2–H4_Å": 1.45, "forming_H4–O11_Å": 1.23, "bonded": "C to 3 Ni (×2); O to 3 Ni"}, "after": {"eV_against_the_top_on_the_structures_mesh": -0.55, "parting_C2–H4_Å": 3.09, "forming_H4–O11_Å": 0.97, "bonded": "C to 3 Ni (×2); O to 3 Ni"}}, "at_the_top": {"bonds_to_the_slab_Å": {"C1–Ni(s)": [1.84, 1.86, 1.92], "C6–Ni(s)": [1.86, 1.87, 1.91], "O11–Ni(s)": [1.89, 1.92, 1.97]}, "own_bonds_Å": {"C1–C2": 1.45, "C2–N5": 1.43, "N5–C6": 1.35, "N5–C7": 1.46, "H4–O11": 1.23}, "bader_charge_e": -1.3, "bader_charges_e": {"C1": -0.41, "C2": 0.2, "N5": -1.09, "C6": 0.07, "C7": 0.34, "O11": -0.98}, "work_function_eV": {"clean": 5.33, "with_it": 4.17}, "d_band_centre_of_the_bonded_atoms_when_clean_eV": -1.46, "moment_of_the_cell_μB": {"clean": 41.45, "with_it": 38.96}, "largest_move_of_a_slab_atom_Å": 0.17, "wavenumbers_cm-1": "1492i 70 126 170 228 283 297 328 376 403 452 490 507 561 592 681 795 924 1041 1082 1105 1165 1189 1247 1286 1351 1409 1427 1454 2937 3002 3011 3053", "structure_Å": "C1 0.00 0.00 1.25; C2 -0.41 -0.59 2.50; H3 -0.17 -0.13 3.47; H4 -1.78 -0.25 2.16; N5 -0.32 -2.02 2.47; C6 -0.19 -2.56 1.24; C7 -0.64 -2.82 3.65; H8 -0.42 -3.87 3.41; H9 -1.70 -2.72 3.90; H10 -0.02 -2.49 4.50; O11 -2.63 0.05 1.34; Ni(s) -0.06 -1.28 -0.11; Ni(s) -1.30 0.89 0.15; Ni(s) 1.16 0.89 0.14; Ni(s) -1.35 -3.45 0.08; Ni(s) 1.11 -3.43 0.15; Ni(s) -2.64 -1.33 0.04; Ni(s) -3.86 0.88 0.11"}}, "run_times": ["a search for a fragment's poses with the learned potential PET-MAD (74 atoms): 674 s on 16 vCPUs (AMD EPYC).", "a search for a step's saddles with the learned potential PET-MAD (75 atoms): 675 s on 16 vCPUs (Intel Xeon).", "rev-vdW-DF2 search for a saddle and its ends in our DFT code, with the learned potential PET-MAD choosing the steps (75 atoms): 1,991 s on 16 vCPUs (Intel Xeon).", "rev-vdW-DF2 relaxation of a slab in our DFT code (64 atoms): 78 s on 16 vCPUs (AMD EPYC).", "rev-vdW-DF2 single point on a slab in our DFT code, with a search for lower electronic states, 3 runs (64 to 75 atoms): 145 to 477 s each on 16 vCPUs (AMD EPYC, Intel Xeon).", "r²SCAN+rVV10 single point on a slab in our DFT code, with a search for lower electronic states, 2 runs (64 to 75 atoms): 550 to 1,118 s each on 16 vCPUs (AMD EPYC, Intel Xeon).", "optB88-vdW single point on a slab in our DFT code, with a search for lower electronic states, 2 runs (64 to 75 atoms): 158 to 599 s each on 16 vCPUs (AMD EPYC, Intel Xeon).", "RPBE single point on a slab in our DFT code, with a search for lower electronic states, 2 runs (64 to 75 atoms): 146 to 316 s each on 16 vCPUs (Intel Xeon).", "searches for saddles and their ends with a learned potential, and not DFT (75 atoms): 23 s on one shared H100.", "rev-vdW-DF2 force constants of an adsorbate by finite differences in our DFT code, 2 runs (75 atoms): 660 to 755 s each on 16 vCPUs (AMD EPYC)."]}